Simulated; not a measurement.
{"formula": "Hf3ZrS8", "space_group": "R-3m", "property": "point defect", "of": {"defect": "Al on Hf's site"}, "method": {"name": "r²SCAN+rVV10 supercell at one k-point, searched from several starting structures in PBEsol, corrected for its size, and set against HSE06's band edges", "program": "VASP 6.6.1, with our DFT code for the band edges and the permittivity, and pydefect 0.10.1 for the correction", "known_error": "Twenty-four acceptors' levels were 0.26 eV from measured ones on average, and mostly too deep; formation energies were 0.5 eV off for Schottky and Frenkel pairs, nearly all in halides, and a like calculation of neutral oxygen vacancies was 0.8 eV off."}, "notes": ["Charges from +1 to −1 were calculated, in a supercell of 48 atoms whose images lie 10.3 Å apart. There, at one mean-value k-point, away from Γ, VASP relaxed nine defect structures with PBEsol, and then, with r²SCAN+rVV10, the best at each charge that the defect held. A relaxation stops, often at its first step in the second functional, once it is predicted to gain under 4 meV more in the first or 8 meV in the second, and that gain is counted. One that runs out of steps may have up to 50 meV left. The size correction (after Kumagai and Oba) uses a static permittivity of 5 to 38 by axis.", "This Al has no valence electron left to give once the defect's charge is −1, so at +1 the further holes are on the host's atoms. Only the nearest neighbours are listed, so longer bonds may be left out.", "The remaining notes are on the crystal's structure and ground state.", "The gap in r²SCAN+rVV10 is typically 20 to 30% too narrow, by our tests."], "caution": "Some of these results are doubtful; see the notes after them.", "structure": {"cell": {"a": 7.289, "c": 18.011}, "sites": [["Hf", "9d", 0.5, 0, 0.5], ["Zr", "3b", 0, 0, 0.5], ["S", "6c", 0, 0, 0.2463], ["S", "18h", 0.1653, 0.8347, 0.0868]], "relaxed_in": "r²SCAN+rVV10", "starting_structure": "a calculated one from the Alexandria database"}, "values": {"host_band_gap_eV": 1.7, "stable_charges": [1, -1], "further_charges_may_be_stable": true, "transition_levels": [{"charges": "+1/-1", "above_valence_band_eV": 0.2, "below_conduction_band_eV": 1.5}], "formation_energy_with_fermi_level_at_valence_band_top_eV": {"+1": 1.52, "-1": 1.92}, "formation_energy_with_fermi_level_in_mid_gap_eV": 1.06, "growth_for_these_energies": {"favours_the_defect": "most", "chemical_potentials_from_elements_at_0_K_eV": {"Al": -2.6, "Hf": -4.68}, "in_equilibrium_with": ["the phases into which the crystal would decompose, in its place", "solid HfS₂ from the Materials Project", "solid ZrS₂ from the Materials Project", "solid Al₂S₃ from the Materials Project", "solid ZrS₃ from the Materials Project"]}}, "ground_state": {"method": "r²SCAN+rVV10", "program": "our DFT code", "energy_above_hull_meV_per_atom": 8, "magnetic_order": "none"}, "notes_on_the_results": {"notes": ["Aligned by the mean electrostatic potential, HSE06's valence-band top lies 0.31 eV below r²SCAN+rVV10's, and its conduction-band bottom 0.18 eV above r²SCAN+rVV10's, whose gap is 1.21 eV with the supercell's settings. These values leave out spin–orbit coupling, which hardly changes the ground state's gap. Unless it is said below, a deep level stays put while those edges move, so its depth changes by that edge's shift.", "The level (+1/−1) takes more than one electron at once, but there the charge 0 lies 0.01 eV higher with its hole self-trapped (and its self-interaction taken out), so near that a negative U isn't shown.", "At a charge of −1, it has 6 S at 2.46 Å, where Hf had 6 S at 2.54 Å. At a charge of +1, it has 6 S at 2.28 to 2.52 Å, where Hf had 6 S at 2.54 Å, and lies 0.5 Å off the site, and two S have formed a bond of 2.21 Å.", "These energies put the crystal 8 meV per atom above its competing phases of other formulas, which is within the functional's error, so it is taken as level with them, which narrows the chemical potentials' range or fixes them.", "The following capture's numbers are only for information, and aren't settled, since one of its two states is never stable. At a charge of 0 the defect can capture an electron from the conduction-band bottom, which frees 1.52 eV. The atoms then move, by 3.9 amu^½ Å in mass-weighted distance, and give 0.64 eV to phonons, so the emission peaks at 0.88 eV. Of that relaxation, 0.16 eV is the correction for the cell's size, mostly for the ions' polarisation beyond it. The motion and its forces are only those within the cell. By the forces that set off that motion, the phonons' mean energy is 28 meV, and so the Huang–Rhys factor is 23. That makes the band 0.31 eV wide at half its height in the cold, and 0.45 eV at 300 K. The two states' parabolas cross 0.30 eV up, which is the classical barrier to capture without light. Any error in HSE06's gap passes into these energies. This capture is at the level (0/−1), 0.18 eV above the valence-band top and 1.52 eV below the conduction-band bottom. That isn't among the levels above, since the state at a charge of 0 misses being stable by 0.01 eV where it comes nearest. In that state the hole traps itself. It is shared by two S, which close from 3.44 to 3.10 Å and hold 30% of its orbital each.", "With the Fermi level at the valence-band top, the formation energy is 1.73 eV at a charge of 0. By these runs that charge is never stable."]}, "run_times": {"this_property": ["Our DFT code, r²SCAN single point, 2 runs (12 atoms): 9 s (50 k-points) and 12 s (5×5×5 k-mesh) on 4 vCPUs (AMD EPYC).", "Our DFT code, r²SCAN single point with band energies, 2 runs (12 atoms, 50 k-points): 11 s (bands at 11 k-points) and 16 s (bands at 33 k-points) on 4 vCPUs (AMD EPYC).", "Our DFT code, HSE06 single point with band energies (12 atoms, 4×4×4 k-mesh, bands at 1 k-point): 67 s on 16 vCPUs (AMD EPYC).", "Our DFT code, r²SCAN single point with band energies (12 atoms, 4×4×4 k-mesh, bands at 4 k-points): 7 s on 4 vCPUs (AMD EPYC).", "Our DFT code, r²SCAN DFPT Γ-point phonons, permittivity and Born charges with their ground state (12 atoms, 108 k-points, 6×6×6 k-mesh for the density and further k-points of its own for the field's response): 78 s on 16 vCPUs (AMD EPYC).", "pydefect, finite-size charge corrections, 14 runs: 2 to 4 s each on 4 vCPUs (AMD EPYC), summing to 35 s.", "Its runs, timed or not, include those on the perfect crystal, and any on an element, but not those behind its hull of competing phases."]}}